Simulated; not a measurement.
{"formula": "CdSiN2", "space_group": "Pna2_1", "property": "lattice thermal conductivity", "of": {"temperature_K": 600}, "method": {"name": "the phonons' Boltzmann equation with three-phonon, four-phonon and isotope scattering, and wave-like tunnelling between branches, on forces from r²SCAN", "program": "The DFT code, phono3py 4.13 and FourPhonon 1.3, with our own scripts for the force constants", "known_error": "In our test of r²SCAN near 300 K on 44 crystals that are bonded in three dimensions, it lay typically 13% above single crystals' measured values and 50% above polycrystals', and one in ten was off by a factor of 2."}, "notes": ["The crystal is taken as perfectly ordered, and any mixing of its elements on one kind of site, as in a solid solution, would usually lower the conductivity, and greatly if their masses differ widely.", "The conductivity is a mean over directions, for the perfect lattice as it is at 0 K, whether or not that survives to this temperature.", "The force constants were fitted to the forces in 86 randomly displaced supercells, with Born charges found by perturbation theory with r²SCAN.", "The strongest bonds set the cubic forces' share, which says little of a loosely held atom.", "The carriers' medians are weighted by the heat that each mode carries, and that of the free path needn't be the product of the other two. These medians follow whichever modes still carry the heat, so more scattering can raise them.", "Branches are counted from the lowest at each wavevector.", "The phonons' mesh has 441 wavevectors, and a listed mode's share of the heat is that of all its equivalent wavevectors together. The modes nearest Γ also stand for the longer waves that the mesh misses, so their shares, and those of the lowest frequencies, depend on the mesh.", "Tunnelling between branches is in the conductivity, and is left out of the shares of the heat and of the medians.", "The grains' walls are taken to scatter every phonon. The values by axis within one grain have the bulk crystal's tunnelling.", "Wavevectors q are in the reciprocal axes of the conventional cell.", "The remaining notes are on the crystal's structure and ground state.", "The gap in r²SCAN is typically 20 to 30% too narrow, by our tests."], "caution": "The crystal's structure or ground state is in some doubt; see the notes after the results.", "structure": {"cell": {"a": 5.379, "b": 6.714, "c": 5.25}, "sites": [["Cd", "4a", 0.0756, 0.1241, 0], ["Si", "4a", 0.0628, 0.6248, 0.0036], ["N", "4a", 0.0375, 0.5801, 0.3303], ["N", "4a", 0.1244, 0.1696, 0.4274]], "relaxed_in": "r²SCAN", "starting_structure": "a calculated one from the Alexandria database"}, "values": {"conductivity_W_per_m_K": 11, "conductivity_by_axis_W_per_m_K": {"a": 10, "b": 11, "c": 12}, "isotopically_pure_conductivity_W_per_m_K": 11, "conductivity_in_100_nm_grains_W_per_m_K": 5.1, "conductivity_by_axis_within_one_100_nm_grain_W_per_m_K": {"a": 4.8, "b": 5.2, "c": 5.4}, "frequency_below_which_heat_is_carried_in_100_nm_grains_cm-1": {"50%": 79, "90%": 420}, "percent_of_heat_by_the_lowest_three_branches_in_100_nm_grains": 66, "lattice_thermal_diffusivity_mm2_per_s": 3.6, "isochoric_heat_capacity_MJ_per_m3_K": 3.07, "heat_carriers": {"median_free_path_nm": 160, "median_speed_km_per_s": 3.6, "median_lifetime_ps": 36, "percent_of_heat_capacity_that_carries_half_the_heat": 0.32}, "frequency_below_which_heat_is_carried_cm-1": {"50%": 60, "90%": 280}, "percent_of_heat_by_frequency_cm-1": {"0 to 50": 32, "50 to 100": 53, "100 to 150": 4, "150 to 200": 0, "200 to 250": 0, "250 to 300": 2, "300 to 350": 3, "350 to 400": 1, "over 400": 5}, "percent_of_heat_by_branch": {"1": 33, "2": 26, "3": 25, "4": 1, "5": 2, "6": 0, "7 to 48": 13}, "modes_that_carry_the_most_heat": [{"branch": 3, "at": "q = (0, 1/7, 0)", "equivalent_wavevectors": 2, "frequency_cm-1": 51, "speed_km_per_s": 6.9, "lifetime_ps": 60, "percent_of_heat": 4.3}, {"branch": 3, "at": "q = (0, 1/7, 1/9)", "equivalent_wavevectors": 4, "frequency_cm-1": 73, "speed_km_per_s": 6.5, "lifetime_ps": 34, "percent_of_heat": 4.0}, {"branch": 3, "at": "q = (1/7, 0, 1/9)", "equivalent_wavevectors": 4, "frequency_cm-1": 73, "speed_km_per_s": 5.4, "lifetime_ps": 40, "percent_of_heat": 3.8}, {"branch": 3, "at": "q = (0, 0, 1/9)", "equivalent_wavevectors": 2, "frequency_cm-1": 56, "speed_km_per_s": 7.4, "lifetime_ps": 44, "percent_of_heat": 3.7}, {"branch": 3, "at": "q = (1/7, 0, 0)", "equivalent_wavevectors": 2, "frequency_cm-1": 60, "speed_km_per_s": 5.9, "lifetime_ps": 50, "percent_of_heat": 3.6}, {"branch": 2, "at": "q = (0, 0, 1/9)", "equivalent_wavevectors": 2, "frequency_cm-1": 29, "speed_km_per_s": 3.9, "lifetime_ps": 140, "percent_of_heat": 3.3}, {"branch": 1, "at": "q = (1/7, 1/7, 1/9)", "equivalent_wavevectors": 8, "frequency_cm-1": 47, "speed_km_per_s": 3.3, "lifetime_ps": 54, "percent_of_heat": 3.2}, {"branch": 1, "at": "q = (0, 0, 1/9)", "equivalent_wavevectors": 2, "frequency_cm-1": 24, "speed_km_per_s": 3.3, "lifetime_ps": 180, "percent_of_heat": 3.0}], "heat_capacity_weighted_anharmonic_linewidth_percent_of_frequency": 1.8, "cubic_forces_at_classical_thermal_displacements_percent_of_harmonic": 18, "four_phonon_percent_of_heat_carrying_phonons_scattering": 9, "tunnelling_percent_of_conductivity": 4}, "ground_state": {"method": "r²SCAN", "program": "dft", "energy_above_hull_meV_per_atom": 17, "magnetic_order": "none"}, "notes_on_the_results": {"notes": ["The conductivity would be 10% higher without four-phonon scattering, and unchanged in the relaxation-time approximation.", "Our own correction for the longest sound waves, which phono3py's mesh samples poorly, gives 20% of the conductivity.", "Tunnelling isn't calculated again for the mean values without four-phonon scattering, with one isotope of each element and in grains, but is held at 0.46 W/(m K).", "By the fitted force constants, the lowest optical mode at Γ is 94 cm⁻¹, moving the atoms mostly along a, with 96% of its kinetic energy on Cd; and the lowest mode of the waves that double the cell, at q = (0, 0, 1/2), is 81 cm⁻¹, moving the atoms mostly along a, with 89% of its kinetic energy on Cd.", "A separate calculation of its harmonic spectrum, by frozen waves, found no imaginary mode at its own wavevectors.", "The remaining notes are on the crystal's structure and ground state.", "Learned potentials relaxed some other structures of this formula and put them higher, and DFT didn't calculate them, so one may still be lower."]}, "run_times": {"this_property": ["Drawing of randomly displaced supercells: 2 s on 4 vCPUs (Intel Xeon).", "r²SCAN single point, 58 runs: from 7 s (80 atoms, 4 k-points) to 22 s (80 atoms, 2×2×2 k-mesh) on 16 vCPUs (AMD EPYC), summing to 12 min.", "r²SCAN single point, 32 runs: from 15 s (48 atoms, 6 k-points) to 33 s (80 atoms, 3 k-points) on 4 vCPUs (AMD EPYC), summing to 13 min.", "r²SCAN DFPT permittivity and Born charges with their ground state (16 atoms, 72 k-points, further k-points of its own for the field's response): 20 s on 16 vCPUs (AMD EPYC).", "phono3py and FourPhonon, phonon Boltzmann transport with three-phonon scattering and randomly sampled four-phonon processes, after a fit of force constants to given forces (16 atoms, 441 three-phonon q-points): 3.0 min on 16 vCPUs (AMD EPYC).", "Together these used 5.1 vCPU-hours."]}}